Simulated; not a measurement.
{"formula": "InRuO4", "space_group": "P2_1/c", "property": "lattice thermal conductivity", "of": {"temperature_K": 600}, "method": {"name": "the phonons' Boltzmann equation with three-phonon, four-phonon and isotope scattering but none by spins, and wave-like tunnelling between branches, on forces from r²SCAN", "program": "The DFT code, phono3py 4.13 and FourPhonon 1.3, with our own scripts for the force constants", "known_error": "In our test of r²SCAN near 300 K on 44 crystals that are bonded in three dimensions, it lay typically 13% above single crystals' measured values and 50% above polycrystals', and one in ten was off by a factor of 2. None of those was a metal or a magnet, or held hydrogen."}, "notes": ["The crystal is taken as perfectly ordered, and any mixing of its elements on one kind of site, as in a solid solution, would usually lower the conductivity, and greatly if their masses differ widely.", "The conductivity is a mean over directions, for the perfect lattice as it is at 0 K, whether or not that survives to this temperature.", "The force constants were fitted to the forces in 58 randomly displaced supercells, with Born charges found by perturbation theory with PBEsol+U, on the crystal as relaxed in that, with a U of 3.5 eV on Ru.", "The forces are those of the antiferromagnetic state that was calculated, at 0 K. Heat that the spins carry is left out, and so is their scattering of phonons. That scattering would lower the lattice's part, above all where the spins are disordered. In our test at 300 K, MnF₂, MnO and MnTe, and NiO and Fe₂O₃ with a U, came out at 0.7 to 1.4 times their measured conductivities, but Cr₂O₃ at 3.4 times.", "The strongest bonds set the cubic forces' share, which says little of a loosely held atom.", "The carriers' medians are weighted by the heat that each mode carries, and that of the free path needn't be the product of the other two. These medians follow whichever modes still carry the heat, so more scattering can raise them.", "Branches are counted from the lowest at each wavevector.", "The phonons' mesh has 729 wavevectors, and a listed mode's share of the heat is that of all its equivalent wavevectors together. The modes nearest Γ also stand for the longer waves that the mesh misses, so their shares, and those of the lowest frequencies, depend on the mesh.", "Tunnelling between branches is in the conductivity, and is left out of the shares of the heat and of the medians.", "The grains' walls are taken to scatter every phonon. The values by axis within one grain have the bulk crystal's tunnelling.", "The heat capacity and the diffusivity too are the vibrations' alone.", "Wavevectors q are in the reciprocal axes of the conventional cell.", "The remaining notes are on the crystal's structure and ground state.", "r²SCAN can choose the wrong magnetic order, or give one to a crystal that really has none."], "caution": "The crystal's structure or ground state is in some doubt; see the notes after the results.", "structure": {"cell": {"a": 5.678, "b": 4.74, "c": 5.579, "beta": 110.56}, "sites": [["In", "2a", 0, 0, 0], ["Ru", "2d", 0.5, 0, 0.5], ["O", "4e", 0.1721, 0.1656, 0.377], ["O", "4e", 0.3704, 0.7123, 0.679]], "relaxed_in": "r²SCAN", "starting_structure": "a calculated one from the Alexandria database"}, "values": {"conductivity_W_per_m_K": 5.6, "conductivity_by_axis_W_per_m_K": {"a": 5.5, "b": 5.0, "c": 5.7}, "principal_conductivities_W_per_m_K": [5.0, 5.0, 6.8], "isotopically_pure_conductivity_W_per_m_K": 5.6, "conductivity_in_100_nm_grains_W_per_m_K": 4.2, "conductivity_by_axis_within_one_100_nm_grain_W_per_m_K": {"a": 4.0, "b": 3.8, "c": 4.2}, "frequency_below_which_heat_is_carried_in_100_nm_grains_cm-1": {"50%": 88, "90%": 253}, "percent_of_heat_by_the_lowest_three_branches_in_100_nm_grains": 58, "lattice_thermal_diffusivity_mm2_per_s": 1.7, "isochoric_heat_capacity_MJ_per_m3_K": 3.27, "heat_carriers": {"median_free_path_nm": 24, "median_speed_km_per_s": 3.3, "median_lifetime_ps": 6.4, "percent_of_heat_capacity_that_carries_half_the_heat": 0.78}, "frequency_below_which_heat_is_carried_cm-1": {"50%": 71, "90%": 215}, "percent_of_heat_by_frequency_cm-1": {"0 to 50": 31, "50 to 100": 34, "100 to 150": 14, "150 to 200": 9, "200 to 250": 4, "250 to 300": 2, "over 300": 5}, "percent_of_heat_by_branch": {"1": 32, "2": 18, "3": 19, "4": 2, "5": 5, "6": 4, "7 to 36": 20}, "modes_that_carry_the_most_heat": [{"branch": 3, "at": "q = (0, 0, 1/9)", "equivalent_wavevectors": 2, "frequency_cm-1": 52, "speed_km_per_s": 7.3, "lifetime_ps": 21, "percent_of_heat": 2.9}, {"branch": 3, "at": "q = (1/9, 0, 0)", "equivalent_wavevectors": 2, "frequency_cm-1": 51, "speed_km_per_s": 7.4, "lifetime_ps": 18, "percent_of_heat": 2.6}, {"branch": 1, "at": "q = (1/9, 0, 0)", "equivalent_wavevectors": 2, "frequency_cm-1": 24, "speed_km_per_s": 3.3, "lifetime_ps": 81, "percent_of_heat": 2.4}, {"branch": 1, "at": "q = (0, 0, 1/9)", "equivalent_wavevectors": 2, "frequency_cm-1": 25, "speed_km_per_s": 3.5, "lifetime_ps": 72, "percent_of_heat": 2.3}, {"branch": 1, "at": "q = (1/9, 0, −1/9)", "equivalent_wavevectors": 2, "frequency_cm-1": 29, "speed_km_per_s": 3.6, "lifetime_ps": 60, "percent_of_heat": 2.2}, {"branch": 1, "at": "q = (0, 1/9, 0)", "equivalent_wavevectors": 2, "frequency_cm-1": 29, "speed_km_per_s": 3.6, "lifetime_ps": 45, "percent_of_heat": 1.9}, {"branch": 1, "at": "q = (0, 1/9, 1/9)", "equivalent_wavevectors": 4, "frequency_cm-1": 30, "speed_km_per_s": 3.4, "lifetime_ps": 31, "percent_of_heat": 1.9}, {"branch": 1, "at": "q = (1/9, 1/9, 0)", "equivalent_wavevectors": 4, "frequency_cm-1": 32, "speed_km_per_s": 3.7, "lifetime_ps": 26, "percent_of_heat": 1.8}], "heat_capacity_weighted_anharmonic_linewidth_percent_of_frequency": 3.6, "cubic_forces_at_classical_thermal_displacements_percent_of_harmonic": 22, "four_phonon_percent_of_heat_carrying_phonons_scattering": 10, "tunnelling_percent_of_conductivity": 9}, "ground_state": {"method": "r²SCAN", "program": "dft", "energy_above_hull_meV_per_atom": 5, "magnetic_order": "antiferromagnetic"}, "notes_on_the_results": {"notes": ["The direction of the lowest principal value lies along b.", "The conductivity would be 10% higher without four-phonon scattering, and unchanged in the relaxation-time approximation.", "Our own correction for the longest sound waves, which phono3py's mesh samples poorly, gives 13% of the conductivity.", "Tunnelling isn't calculated again for the mean values without four-phonon scattering, with one isotope of each element and in grains, but is held at 0.50 W/(m K).", "By the fitted force constants, the lowest optical mode at Γ is 102 cm⁻¹, with 71% of its kinetic energy on In and 22% on Ru; and the lowest mode of the waves that double the cell, at q = (1/2, 1/2, 1/2), is 64 cm⁻¹, with 77% of its kinetic energy on In and 13% on Ru.", "A separate calculation of its harmonic spectrum, by frozen waves, found no imaginary mode at its own wavevectors.", "The remaining notes are on the crystal's structure and ground state.", "Without a U, the gap in r²SCAN of a compound with moments on an open d shell can be several times too narrow.", "The ground state leaves out spin–orbit coupling, which is strong on Ru, and can change or remove the moments, and with them the order and any gap."]}, "run_times": {"this_property": ["Drawing of randomly displaced supercells: 2 s on 4 vCPUs (AMD EPYC).", "r²SCAN single point, 62 runs (spin-polarised): from 25 s (72 atoms, 8 k-points) to 2.3 min (120 atoms, 12 k-points) on 16 vCPUs (AMD EPYC), summing to 72 min.", "PBEsol+U single point (24 atoms, 32 k-points, spin-polarised): 19 s on 4 vCPUs (AMD EPYC).", "PBEsol+U single point, 2 runs (24 atoms, spin-polarised): 10 s (192 k-points) and 14 s (144 k-points) on 16 vCPUs (AMD EPYC).", "PBEsol+U relaxation (24 atoms, 64 k-points, spin-polarised, 5 steps): 27 s on 16 vCPUs (AMD EPYC).", "PBEsol+U single point with band energies, 3 runs (24 atoms, 144 k-points, spin-polarised): from 16 s (bands at 15 k-points) to 33 s (bands at 153 k-points) on 16 vCPUs (AMD EPYC), summing to 68 s.", "PBEsol+U DFPT permittivity and Born charges with their ground state (24 atoms, 105 k-points, 640-point k-mesh for the field's response in a reduced basis, spin-polarised): 10 min on 32 vCPUs (AMD EPYC).", "phono3py and FourPhonon, phonon Boltzmann transport with three-phonon scattering and randomly sampled four-phonon processes, after a fit of force constants to given forces (12 atoms, 729 three-phonon q-points): 6.8 min on 16 vCPUs (AMD EPYC).", "Together these used 27 vCPU-hours."]}}